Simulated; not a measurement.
{"material": "Fm-3m LaS(100) on P2₁3 CoSi(100)", "family": "joints between two conductors", "design": {"substrate": "CoSi", "film": "LaS", "fit": 1}, "method": "One abrupt interface between two stoichiometric slabs in vacuum, at 0 K, with the film strained to the substrate. Indices are on the axes of each space group's standard setting. Each crystal was relaxed beforehand in r²SCAN+rVV10 in VASP. The learned potential PET-MAD ranked its faces and endings, and with D3 chose the arrangement, and but for magnetic metals and some other magnets set the film's thinning and inner displacements and each slab's far face, which DFT holds as they are. r²SCAN+rVV10 in our DFT code (PAW, 480 eV, dipole correction) relaxed up to 6 Å on each side of the interface, and the same atoms of each slab alone, for up to three pairs of endings. The values are those of the pair with the highest work of separation less the cost of its two cuts, which is the potential's less what the bare slabs gain in DFT.", "check_against_measurements": {"summary": "The works were compared with published values for 30 pairs. The 6 pairs of solid elements, whose values rest on estimated surface energies, were 0.27 J/m² off (root mean square), but the 24 of a metal on a carbide, nitride or boride, mostly measured as liquid drops and then raised by 28% (the median by which the solid metals' calculated surface energies exceed their liquids' measured surface tensions), were 1.3 J/m² too high on average, and their differences hardly beat predicting none (1.15 against 1.26 J/m²). The work functions of 41 faces, nearly all of elements, were 0.31 eV off, and 0.11 eV too low on average. Works between other compounds, and the distance, are unchecked. About a fifth of the library was added after this comparison: most of its magnets, ordered alloys and semimetals, every crystal of over 24 atoms, and those with Pr, Nd or a noble gas.", "properties": {"work of separation": {"bar": "missed, with an error in a change of 1.18 J/m², against a bar of 0.45 and 1.44 for predicting no change", "least_change_taken_as_resolved": "1.45 J/m²"}, "contact potential": {"bar": "missed, with an error in a change of 0.41 eV, against a bar of 0.30 and 0.82 for predicting no change", "least_change_taken_as_resolved": "0.45 eV"}}}, "warnings": ["Nothing tests how far the two crystals would react in time, or whether this interface could be grown. Other faces, endings or oxygen contents can give very different values."], "substrate": {"formula": "CoSi", "space_group": "P2_13", "lattice_lengths_A": [4.376, 4.376, 4.376], "face": "(100)", "cells_in_the_ending": 1, "outer_planes_before_relaxing": "CoSi, CoSi at 0.9 Å, CoSi at 2.2 Å", "on_the_relaxed_bare_face": "each element's outermost atom lies at a depth of 0.0 Å for Si and 0.0 Å for Co", "bare_work_function_eV": 4.61}, "film": {"formula": "LaS", "space_group": "Fm-3m", "lattice_lengths_A": [5.866, 5.866, 5.866], "face": "(100)", "cells_in_the_ending": 1, "outer_planes_before_relaxing": "LaS, LaS at 2.9 Å", "on_the_relaxed_bare_face": "each element's outermost atom lies at a depth of 0.0 Å for S and 0.3 Å for La", "note": "The lattice lengths are the unstrained crystal's, and the bare levels the strained film's.", "bare_work_function_eV": 2.03}, "fit": "9 cells of LaS(100) on 8 of CoSi(100), with [01-1] along [011], in 153.2 Å² and 264 atoms; the film is strained by −0.5% and −0.5% in the plane and +0.4% along its normal", "values": {"work_of_separation_J_per_m2": 1.91, "shortest_distance_across_A": 2.5, "contact_potential_eV": -2.58}, "standard_errors": {}, "definitions": {"work_of_separation_J_per_m2": "The energy to part the interface into two relaxed slabs, with the film still strained.", "shortest_distance_across_A": "The shortest distance between an atom of the substrate and one of the film.", "contact_potential_eV": "The film's work function less the substrate's, on the bare faces that join."}, "search": ["the learned potential PET-MAD, with D3's dispersion, relaxed 32 placings, and has a work of separation of 2.00 J/m² for this one", "CoSi ends, before relaxing and in one cell of its face, in CoSi, CoSi at 0.9 Å, CoSi at 2.2 Å", "LaS ends, before relaxing and in one cell of its face, in LaS, LaS at 2.9 Å"], "other_endings": [], "bonding": "shortest distance across 2.50 Å (S–Co, the film's atom first); contacts within 1.17 times their covalent radii and 0.7 Å of both atoms' shortest: S–Co 1.3 per nm² at 2.50–2.55 Å, La–Co 6.5 per nm² at 2.62–3.43 Å, La–Si 9.8 per nm² at 2.86–3.71 Å", "structure": {"cell_A": [[8.752, 8.752, 0.0], [-8.752, 8.752, 0.0], [0.0, 0.0, 38.4]], "symbols": "Co Si Si Co Co Si Si Co Co Si Si Co Co Si Si Co Co Si Si Co Co Si Si Co Co Si Si Co Co Si Si Co Co Si Si Co Co Si Si Co Co Si Si Co Co Si Si Co Co Si Si Co Co Si Si Co Co Si Si Co Co Si Si Co Co Si Si Co Co Si Si Co Co Si Si Co Co Si Si Co Co Si Si Co Co Si Si Co Co Si Si Co Co Si Si Co Co Si Si Co Co Si Si Co Co Si Si Co Co Si Si Co Co Si Si Co Co Si Si Co Co Si Si Co Co Si Si Co Co Si Si Co Co Si Si Co Co Si Si Co Co Si Si Co Co Si Si Co Co Si Si Co Co Si Si Co Co Si Si Co Co Si Si Co Co Si Si Co Co Si Si Co Co Si Si Co Co Si Si Co Co Si Si Co Co Si Si Co Co Si Si Co La S La S La S La S La S La S La S La S La S La S La S La S La S La S La S La S La S La S La S La S La S La S La S La S La S La S La S La S La S La S La S La S La S La S La S La S", "substrate_atoms": 192, "positions_from_the_learned_potential_A": [[-3.9, 6.13, 7.52], [-1.71, 6.94, 7.46], [-3.96, 8.32, 8.1], [-1.73, 4.79, 8.33], [-2.64, 7.03, 9.61], [-0.41, 6.15, 9.6], [-2.61, 4.78, 10.41], [-0.46, 8.28, 10.49], [-3.92, 6.1, 11.75], [-1.78, 6.97, 11.79], [-3.97, 8.34, 12.6], [-1.73, 4.83, 12.65], [-2.64, 7.02, 13.92], [-0.41, 6.15, 13.97], [-2.6, 4.79, 14.78], [-0.46, 8.28, 14.82], [-3.91, 6.1, 16.1], [-1.76, 6.98, 16.18], [-3.96, 8.32, 17.01], [-1.72, 4.85, 16.96], [-2.65, 7.01, 18.3], [-0.44, 6.13, 18.56], [-2.61, 4.74, 19.09], [-0.47, 8.32, 19.12], [-3.9, 10.51, 7.52], [-1.71, 11.31, 7.46], [-3.96, 12.69, 8.1], [-1.73, 9.17, 8.33], [-2.64, 11.4, 9.61], [-0.41, 10.52, 9.6], [-2.61, 9.16, 10.41], [-0.46, 12.65, 10.49], [-3.92, 10.47, 11.75], [-1.78, 11.34, 11.79], [-3.97, 12.72, 12.6], [-1.73, 9.21, 12.65], [-2.64, 11.4, 13.92], [-0.41, 10.53, 13.97], [-2.59, 9.15, 14.78], [-0.45, 12.67, 14.83], [-3.91, 10.44, 16.08], [-1.76, 11.35, 16.14], [-3.96, 12.72, 16.93], [-1.72, 9.22, 16.97], [-2.65, 11.38, 18.2], [-0.42, 10.52, 18.48], [-2.64, 9.22, 19.07], [-0.45, 12.71, 19.13], [0.47, 1.76, 7.52], [-6.08, 11.31, 7.46], [0.42, 3.94, 8.1], [-6.11, 9.17, 8.33], [1.74, 2.65, 9.61], [-4.78, 10.52, 9.6], [-6.98, 9.16, 10.41], [-4.84, 12.65, 10.49], [0.46, 1.72, 11.75], [-6.16, 11.34, 11.79], [0.41, 3.97, 12.6], [-6.11, 9.21, 12.65], [1.73, 2.64, 13.92], [-4.79, 10.53, 13.97], [-6.97, 9.14, 14.78], [-4.82, 12.66, 14.81], [0.45, 1.68, 16.07], [-6.13, 11.33, 16.1], [0.41, 3.95, 16.9], [-6.08, 9.19, 16.98], [1.73, 2.59, 18.13], [-4.81, 10.49, 18.39], [-7.03, 9.2, 19.06], [3.87, 3.88, 19.03], [0.47, 6.13, 7.52], [2.67, 6.94, 7.46], [0.42, 8.32, 8.1], [2.64, 4.79, 8.33], [1.74, 7.03, 9.61], [3.97, 6.15, 9.6], [1.77, 4.78, 10.41], [3.92, 8.28, 10.49], [0.46, 6.1, 11.75], [2.6, 6.97, 11.79], [0.41, 8.34, 12.6], [2.64, 4.83, 12.65], [1.73, 7.02, 13.92], [3.97, 6.15, 13.97], [1.78, 4.79, 14.76], [3.92, 8.29, 14.82], [0.46, 6.1, 16.07], [2.61, 6.98, 16.16], [0.42, 8.33, 16.95], [2.65, 4.85, 16.91], [1.71, 6.98, 18.25], [3.93, 6.12, 18.54], [1.72, 4.69, 18.97], [3.88, 8.3, 19.09], [0.47, 10.51, 7.52], [2.67, 11.31, 7.46], [0.42, 12.69, 8.1], [2.64, 9.17, 8.33], [1.74, 11.4, 9.61], [3.97, 10.52, 9.6], [1.77, 9.16, 10.41], [3.92, 12.65, 10.49], [0.46, 10.47, 11.75], [2.6, 11.34, 11.79], [0.41, 12.72, 12.6], [2.64, 9.21, 12.65], [1.73, 11.4, 13.92], [3.97, 10.53, 13.97], [1.78, 9.16, 14.78], [3.92, 12.67, 14.83], [0.47, 10.47, 16.08], [2.61, 11.35, 16.16], [0.4, 12.72, 16.98], [2.64, 9.22, 16.96], [1.72, 11.37, 18.27], [3.92, 10.52, 18.49], [1.72, 9.09, 19.13], [3.89, 12.72, 19.14], [0.47, 14.88, 7.52], [-6.08, 6.94, 7.46], [0.42, 17.07, 8.1], [2.64, 13.55, 8.33], [-7.01, 7.03, 9.61], [-4.78, 6.15, 9.6], [1.77, 13.53, 10.41], [-4.84, 8.28, 10.49], [0.46, 14.85, 11.75], [-6.16, 6.97, 11.79], [0.41, 17.09, 12.6], [2.64, 13.58, 12.65], [1.73, 15.77, 13.92], [-4.79, 6.15, 13.97], [1.78, 13.53, 14.79], [-4.83, 8.28, 14.84], [0.46, 14.85, 16.1], [-6.15, 6.97, 16.17], [0.39, 17.07, 17.01], [2.64, 13.6, 16.98], [1.73, 15.76, 18.29], [-4.81, 6.16, 18.49], [1.72, 13.57, 19.14], [-4.82, 8.34, 19.29], [4.85, 6.13, 7.52], [-1.71, 15.69, 7.46], [4.79, 8.32, 8.1], [-1.73, 13.55, 8.33], [6.11, 7.03, 9.61], [-0.41, 14.9, 9.6], [-2.61, 13.53, 10.41], [-0.46, 17.03, 10.49], [4.83, 6.1, 11.75], [-1.78, 15.72, 11.79], [4.79, 8.34, 12.6], [-1.73, 13.58, 12.65], [6.11, 7.02, 13.92], [-0.41, 14.91, 13.97], [-2.59, 13.54, 14.78], [-0.46, 17.03, 14.84], [4.84, 6.1, 16.07], [-1.78, 15.72, 16.18], [4.78, 8.33, 16.96], [-1.73, 13.6, 16.98], [6.08, 7.0, 18.3], [-0.43, 14.91, 18.5], [-2.71, 13.49, 19.09], [8.28, 8.34, 19.22], [4.85, 10.51, 7.52], [-1.71, 2.56, 7.46], [4.79, 12.69, 8.1], [7.02, 9.17, 8.33], [-2.64, 2.65, 9.61], [-0.41, 1.77, 9.6], [6.14, 9.16, 10.41], [-0.46, 3.9, 10.49], [4.83, 10.47, 11.75], [-1.78, 2.59, 11.79], [4.79, 12.72, 12.6], [7.02, 9.21, 12.65], [6.11, 11.4, 13.92], [-0.41, 1.78, 13.97], [6.16, 9.15, 14.78], [-0.46, 3.91, 14.81], [4.83, 10.46, 16.07], [-1.78, 2.59, 16.13], [4.77, 12.72, 16.98], [7.02, 9.21, 16.98], [6.09, 11.38, 18.2], [-0.41, 1.74, 18.4], [6.06, 9.21, 19.07], [-0.45, 3.89, 19.03], [-1.24, 11.36, 30.69], [-4.16, 11.36, 30.94], [-4.15, 11.36, 27.89], [-1.24, 11.36, 27.88], [-1.24, 11.36, 24.95], [-4.16, 11.35, 24.86], [-4.12, 11.38, 21.31], [-1.22, 11.34, 22.11], [1.68, 14.28, 30.69], [-1.24, 14.28, 30.94], [-1.24, 14.28, 27.89], [1.68, 14.28, 27.88], [1.68, 14.27, 25.01], [-1.24, 14.28, 24.85], [-1.18, 14.29, 21.6], [1.68, 14.24, 22.18], [-4.16, 8.44, 30.69], [-7.07, 8.44, 30.94], [-7.07, 8.44, 27.89], [-4.16, 8.44, 27.88], [-4.16, 8.45, 24.91], [-7.07, 8.45, 24.89], [-7.09, 8.4, 21.87], [-4.23, 8.42, 21.89], [1.68, 8.44, 30.69], [-1.24, 8.44, 30.94], [-1.24, 8.44, 27.89], [1.68, 8.44, 27.88], [1.68, 8.45, 25.03], [-1.25, 8.45, 24.86], [-1.21, 8.41, 21.65], [1.69, 8.48, 22.24], [4.6, 11.36, 30.69], [1.68, 11.36, 30.94], [1.68, 11.36, 27.89], [4.6, 11.36, 27.88], [4.6, 11.37, 24.95], [1.68, 11.36, 24.88], [1.67, 11.35, 21.36], [4.59, 11.34, 22.1], [-1.24, 5.53, 30.69], [-4.16, 5.53, 30.94], [-4.15, 5.53, 27.89], [-1.24, 5.53, 27.88], [-1.25, 5.52, 24.99], [-4.16, 5.53, 24.85], [-4.2, 5.53, 21.57], [-1.26, 5.54, 22.19], [4.6, 5.53, 30.69], [1.68, 5.53, 30.94], [1.68, 5.53, 27.89], [4.6, 5.53, 27.88], [4.6, 5.52, 24.99], [1.68, 5.53, 24.85], [1.67, 5.59, 21.65], [4.62, 5.55, 22.19], [7.51, 8.44, 30.69], [4.6, 8.44, 30.94], [4.6, 8.44, 27.89], [7.51, 8.44, 27.88], [7.51, 8.45, 24.94], [4.6, 8.45, 24.87], [4.59, 8.42, 21.65], [7.56, 8.43, 22.0], [1.68, 2.61, 30.69], [-1.24, 2.61, 30.94], [-1.24, 2.61, 27.89], [1.68, 2.61, 27.88], [1.68, 2.61, 24.97], [-1.24, 2.61, 24.87], [-1.25, 2.63, 21.3], [1.68, 2.62, 22.14]], "relaxed_positions_A": [[-3.9, 6.13, 7.52], [-1.71, 6.94, 7.46], [-3.96, 8.32, 8.1], [-1.73, 4.79, 8.33], [-2.64, 7.03, 9.61], [-0.41, 6.15, 9.6], [-2.61, 4.78, 10.41], [-0.46, 8.28, 10.49], [-3.92, 6.1, 11.75], [-1.78, 6.97, 11.79], [-3.97, 8.34, 12.6], [-1.73, 4.83, 12.65], [-2.64, 7.02, 13.92], [-0.41, 6.15, 13.97], [-2.61, 4.79, 14.79], [-0.45, 8.29, 14.83], [-3.92, 6.11, 16.14], [-1.77, 6.98, 16.19], [-3.96, 8.32, 17.02], [-1.74, 4.84, 16.99], [-2.67, 7.02, 18.35], [-0.44, 6.13, 18.55], [-2.63, 4.76, 19.11], [-0.49, 8.32, 19.13], [-3.9, 10.51, 7.52], [-1.71, 11.31, 7.46], [-3.96, 12.69, 8.1], [-1.73, 9.17, 8.33], [-2.64, 11.4, 9.61], [-0.41, 10.52, 9.6], [-2.61, 9.16, 10.41], [-0.46, 12.65, 10.49], [-3.92, 10.47, 11.75], [-1.78, 11.34, 11.79], [-3.97, 12.72, 12.6], [-1.73, 9.21, 12.65], [-2.64, 11.4, 13.92], [-0.41, 10.53, 13.97], [-2.6, 9.15, 14.78], [-0.44, 12.67, 14.84], [-3.91, 10.45, 16.11], [-1.76, 11.35, 16.16], [-3.98, 12.72, 16.94], [-1.73, 9.2, 16.99], [-2.67, 11.39, 18.23], [-0.43, 10.52, 18.49], [-2.65, 9.24, 19.09], [-0.48, 12.71, 19.17], [0.47, 1.76, 7.52], [-6.08, 11.31, 7.46], [0.42, 3.94, 8.1], [-6.11, 9.17, 8.33], [1.74, 2.65, 9.61], [-4.78, 10.52, 9.6], [-6.98, 9.16, 10.41], [-4.84, 12.65, 10.49], [0.46, 1.72, 11.75], [-6.16, 11.34, 11.79], [0.41, 3.97, 12.6], [-6.11, 9.21, 12.65], [1.73, 2.64, 13.92], [-4.79, 10.53, 13.97], [-6.97, 9.15, 14.78], [-4.82, 12.67, 14.81], [0.45, 1.69, 16.1], [-6.14, 11.33, 16.12], [0.41, 3.95, 16.91], [-6.09, 9.17, 17.01], [1.72, 2.6, 18.18], [-4.81, 10.49, 18.41], [-7.05, 9.21, 19.05], [3.84, 3.89, 19.05], [0.47, 6.13, 7.52], [2.67, 6.94, 7.46], [0.42, 8.32, 8.1], [2.64, 4.79, 8.33], [1.74, 7.03, 9.61], [3.97, 6.15, 9.6], [1.77, 4.78, 10.41], [3.92, 8.28, 10.49], [0.46, 6.1, 11.75], [2.6, 6.97, 11.79], [0.41, 8.34, 12.6], [2.64, 4.83, 12.65], [1.73, 7.02, 13.92], [3.97, 6.15, 13.97], [1.77, 4.79, 14.77], [3.92, 8.29, 14.82], [0.46, 6.11, 16.1], [2.61, 6.98, 16.17], [0.42, 8.34, 16.96], [2.64, 4.84, 16.94], [1.71, 6.99, 18.3], [3.93, 6.12, 18.54], [1.69, 4.7, 19.0], [3.88, 8.31, 19.12], [0.47, 10.51, 7.52], [2.67, 11.31, 7.46], [0.42, 12.69, 8.1], [2.64, 9.17, 8.33], [1.74, 11.4, 9.61], [3.97, 10.52, 9.6], [1.77, 9.16, 10.41], [3.92, 12.65, 10.49], [0.46, 10.47, 11.75], [2.6, 11.34, 11.79], [0.41, 12.72, 12.6], [2.64, 9.21, 12.65], [1.73, 11.4, 13.92], [3.97, 10.53, 13.97], [1.78, 9.16, 14.78], [3.92, 12.68, 14.84], [0.46, 10.48, 16.12], [2.61, 11.36, 16.18], [0.4, 12.73, 17.0], [2.63, 9.21, 16.98], [1.71, 11.38, 18.3], [3.92, 10.52, 18.48], [1.71, 9.12, 19.13], [3.88, 12.71, 19.18], [0.47, 14.88, 7.52], [-6.08, 6.94, 7.46], [0.42, 17.07, 8.1], [2.64, 13.55, 8.33], [-7.01, 7.03, 9.61], [-4.78, 6.15, 9.6], [1.77, 13.53, 10.41], [-4.84, 8.28, 10.49], [0.46, 14.85, 11.75], [-6.16, 6.97, 11.79], [0.41, 17.09, 12.6], [2.64, 13.58, 12.65], [1.73, 15.77, 13.92], [-4.79, 6.15, 13.97], [1.78, 13.54, 14.8], [-4.83, 8.28, 14.84], [0.45, 14.86, 16.14], [-6.15, 6.96, 16.19], [0.39, 17.06, 17.02], [2.63, 13.59, 17.03], [1.72, 15.76, 18.35], [-4.82, 6.18, 18.54], [1.7, 13.55, 19.16], [-4.87, 8.37, 19.42], [4.85, 6.13, 7.52], [-1.71, 15.69, 7.46], [4.79, 8.32, 8.1], [-1.73, 13.55, 8.33], [6.11, 7.03, 9.61], [-0.41, 14.9, 9.6], [-2.61, 13.53, 10.41], [-0.46, 17.03, 10.49], [4.83, 6.1, 11.75], [-1.78, 15.72, 11.79], [4.79, 8.34, 12.6], [-1.73, 13.58, 12.65], [6.11, 7.02, 13.92], [-0.41, 14.91, 13.97], [-2.59, 13.54, 14.78], [-0.46, 17.04, 14.84], [4.84, 6.1, 16.1], [-1.78, 15.72, 16.19], [4.78, 8.32, 16.96], [-1.74, 13.6, 17.0], [6.07, 7.0, 18.32], [-0.44, 14.93, 18.53], [-2.74, 13.51, 19.08], [8.25, 8.37, 19.38], [4.85, 10.51, 7.52], [-1.71, 2.56, 7.46], [4.79, 12.69, 8.1], [7.02, 9.17, 8.33], [-2.64, 2.65, 9.61], [-0.41, 1.77, 9.6], [6.14, 9.16, 10.41], [-0.46, 3.9, 10.49], [4.83, 10.47, 11.75], [-1.78, 2.59, 11.79], [4.79, 12.72, 12.6], [7.02, 9.21, 12.65], [6.11, 11.4, 13.92], [-0.41, 1.78, 13.97], [6.16, 9.16, 14.78], [-0.46, 3.92, 14.81], [4.83, 10.46, 16.11], [-1.77, 2.59, 16.15], [4.77, 12.73, 16.99], [7.03, 9.18, 17.01], [6.08, 11.39, 18.24], [-0.42, 1.74, 18.42], [6.05, 9.22, 19.06], [-0.47, 3.9, 19.04], [-1.24, 11.37, 30.65], [-4.15, 11.37, 30.9], [-4.15, 11.37, 27.84], [-1.24, 11.37, 27.84], [-1.23, 11.38, 24.94], [-4.15, 11.36, 24.8], [-4.12, 11.4, 21.33], [-1.2, 11.36, 22.08], [1.68, 14.29, 30.65], [-1.24, 14.29, 30.9], [-1.23, 14.29, 27.84], [1.68, 14.29, 27.84], [1.69, 14.28, 25.01], [-1.23, 14.3, 24.79], [-1.17, 14.32, 21.61], [1.69, 14.27, 22.19], [-4.15, 8.45, 30.65], [-7.07, 8.45, 30.9], [-7.07, 8.45, 27.84], [-4.15, 8.45, 27.84], [-4.15, 8.46, 24.92], [-7.07, 8.45, 24.84], [-7.07, 8.4, 21.85], [-4.21, 8.45, 21.83], [1.68, 8.45, 30.65], [-1.24, 8.45, 30.9], [-1.23, 8.45, 27.84], [1.68, 8.45, 27.84], [1.69, 8.47, 25.02], [-1.24, 8.46, 24.81], [-1.17, 8.41, 21.65], [1.69, 8.48, 22.24], [4.6, 11.37, 30.65], [1.68, 11.37, 30.9], [1.68, 11.37, 27.84], [4.6, 11.37, 27.84], [4.6, 11.38, 24.93], [1.68, 11.37, 24.81], [1.66, 11.38, 21.43], [4.57, 11.38, 22.04], [-1.24, 5.54, 30.65], [-4.15, 5.54, 30.9], [-4.15, 5.54, 27.84], [-1.24, 5.54, 27.84], [-1.24, 5.53, 24.99], [-4.15, 5.55, 24.79], [-4.2, 5.58, 21.61], [-1.24, 5.54, 22.18], [4.6, 5.54, 30.65], [1.68, 5.54, 30.9], [1.68, 5.54, 27.84], [4.6, 5.54, 27.84], [4.61, 5.53, 24.99], [1.69, 5.54, 24.82], [1.69, 5.58, 21.72], [4.62, 5.54, 22.18], [7.52, 8.45, 30.65], [4.6, 8.45, 30.9], [4.6, 8.45, 27.84], [7.52, 8.45, 27.84], [7.52, 8.46, 24.91], [4.61, 8.46, 24.82], [4.56, 8.42, 21.66], [7.58, 8.45, 21.84], [1.68, 2.62, 30.65], [-1.24, 2.62, 30.9], [-1.23, 2.62, 27.84], [1.68, 2.62, 27.84], [1.68, 2.62, 24.96], [-1.24, 2.61, 24.79], [-1.24, 2.65, 21.35], [1.69, 2.61, 22.13]], "largest_force_eV_per_A": 0.074}, "run_times": ["structure search with the learned potential PET-MAD and D3 (264 atoms): 450 s on 16 vCPUs (AMD EPYC).", "r²SCAN+rVV10 relaxation of a slab in our DFT code, 3 runs (72 to 264 atoms): 107 to 1,851 s each on 16 vCPUs (AMD EPYC).", "r²SCAN+rVV10 single point of a slab in our DFT code (264 atoms): 1,418 s on 60 vCPUs (Intel Xeon).", "r²SCAN+rVV10 single point of a slab in our DFT code, 2 runs (72 to 192 atoms): 119 to 284 s each on 16 vCPUs (AMD EPYC)."]}